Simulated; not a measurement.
{"formula": "NaTbO2", "space_group": "I4_1/amd", "property": "Seebeck coefficient against doping and temperature", "of": {"carriers": "holes"}, "method": {"name": "Boltzmann equation at a constant relaxation time, on r²SCAN's bands with spin–orbit coupling", "program": "VASP 6.6.1 and BoltzTraP2 26.3.1", "known_error": "In our only tests with gaps over 1 eV in r²SCAN, on three oxides and TiCoSb, whose gaps reach 2.2 eV, it fell short of all 14 measured coefficients, typically by a third."}, "notes": ["The bands are VASP's, with its own PAW files, since our DFT code can't give spin–orbit coupling with the PAW files that we made to hold 4f in the core. So their gap without the coupling can differ from the ground state's.", "BoltzTraP2 interpolated the bands from 393 k-points that symmetry leaves distinct, and misses further points near the edges by about 1 meV.", "Each mass is that of one parabolic band with as many holes and the same conductivity or Seebeck coefficient.", "While one sign of carrier conducts, the coefficient depends on how the relaxation time changes with energy, and not on its length. The second set of values has scattering in proportion to the density of states, which in doped crystals missed measurements by more, nearly always falling short, and sometimes had the wrong sign.", "Doping only moves the Fermi level in the static crystal's bands, which is crude at 10²¹ per cm³. Phonon drag and polarons are left out, and whether the crystal can be so doped or so heated isn't calculated.", "The remaining notes are on the crystal's structure and ground state.", "Tb is calculated as trivalent, with its 4f electrons held in the core, so their moment and levels are left out. Its PAW file is pslibrary's, regenerated with an added f projector that was set by agreement with VASP.", "Tb's filled 4f level can really lie above the anions' bands, and narrow the gap greatly.", "The gap in r²SCAN is usually too narrow, unless a real 4f level lies inside it."], "caution": "Some of these results are doubtful; see the notes after them.", "values": {"net_doping_per_cm3": [1e+18, 1e+19, 1e+20, 1e+21], "seebeck_coefficient_microvolt_per_K": {"300 K": [721, 523, 331, 158], "600 K": [800, 601, 403, 206], "900 K": [834, 636, 437, 239]}, "seebeck_coefficient_with_scattering_by_density_of_states_microvolt_per_K": {"300 K": [607, 410, 227, 110], "600 K": [741, 543, 348, 168], "900 K": [791, 593, 395, 201]}, "seebeck_coefficient_by_axis_microvolt_per_K": {"a": {"300 K": [721, 523, 331, 158], "600 K": [798, 599, 401, 204], "900 K": [830, 631, 433, 234]}, "c": {"300 K": [711, 517, 336, 248], "600 K": [1002, 804, 607, 411], "900 K": [1006, 809, 610, 406]}}, "conductivity_over_relaxation_time_1e18_per_ohm_m_s": {"300 K": [0.023, 0.23, 2.3, 23], "600 K": [0.021, 0.21, 2.0, 20], "900 K": [0.016, 0.16, 1.6, 15]}, "conductivity_over_relaxation_time_by_axis_1e18_per_ohm_m_s": {"a": {"300 K": [0.035, 0.35, 3.4, 34], "600 K": [0.031, 0.31, 3.0, 29], "900 K": [0.024, 0.24, 2.4, 23]}, "c": {"300 K": [0.00024, 0.0024, 0.023, 0.21], "600 K": [0.00058, 0.0058, 0.059, 0.7], "900 K": [0.0011, 0.011, 0.12, 1.3]}}, "fermi_level_below_the_valence_band_top_eV": {"300 K": [-0.14, -0.08, -0.01, 0.07], "600 K": [-0.35, -0.23, -0.11, 0.03], "900 K": [-0.58, -0.4, -0.22, -0.03]}, "conductivity_mass_in_electron_masses": {"300 K": [1.2, 1.2, 1.2, 1.2], "600 K": [1.4, 1.4, 1.4, 1.4], "900 K": [1.7, 1.7, 1.7, 1.8]}, "seebeck_mass_in_electron_masses": {"300 K": [5.8, 5.8, 6.0, 6.6], "600 K": [5.3, 5.4, 5.3, 5.1], "900 K": [4.7, 4.7, 4.6, 4.5]}, "highest_power_factor_over_relaxation_time_1e10_W_per_m_K2_s": {"300 K": 58, "600 K": 84, "900 K": 88}, "doping_at_that_power_factor_per_cm3": {"300 K": 1e+21, "600 K": 1e+21, "900 K": 1e+21}, "seebeck_coefficient_at_that_power_factor_microvolt_per_K": {"300 K": 158, "600 K": 206, "900 K": 239}, "gap_of_these_bands_eV": 4.71}, "structure": {"origin_choice": 2, "cell": {"a": 4.612, "c": 10.349}, "sites": [["Na", "4a", 0, 0.75, 0.125], ["Tb", "4b", 0, 0.25, 0.375], ["O", "8e", 0, 0.25, 0.1529]], "relaxed_in": "r²SCAN", "starting_structure": "a calculated one from the Materials Project"}, "ground_state": {"method": "r²SCAN", "program": "our DFT code", "energy_above_hull_meV_per_atom": 0, "magnetic_order_without_4f_moments": "none"}, "notes_on_the_results": {"notes": ["The bands have a gap of 4.71 eV, against a gap of 4.77 eV without spin–orbit coupling. The 4f electrons of Tb are held in the core. That leaves out their moments, which would scatter the carriers, and their levels, which may lie in the gap and trap them.", "Within 0.3 eV of their top, the valence bands have maxima at Γ (one valley), at the zone-boundary point k = (0, 0, 1) (one valley, 0.03 eV lower), at the zone-boundary point k = (0.5, 0.5, 0) (2 valleys, shared by 2 bands, 0.24 eV lower) and at Γ (one valley, 0.26 eV lower). Here k is in the reciprocal axes of the conventional cell. Valleys with a barrier of under 15 meV between them count as one.", "The values without an axis are for grains of all orientations side by side. It can conduct under 5% as well along c as it does at best, so the coefficient there is of little use.", "The highest power factor is sought among the dopings of 10¹⁷ to 10²¹ per cm³ that give the coefficient the carriers' own sign, and leave the Fermi level within 0.5 eV of the gap. At 300, 600 and 900 K it is still rising at one of those limits.", "The remaining notes are on the crystal's structure and ground state.", "Only estimates put some other structures of this formula higher, so one may still be lower. They rest on stored DFT results in VASP's r²SCAN, shifted by a fit to the scale of our DFT code's r²SCAN. Only the shift depends on structures that a learned potential relaxed."]}, "run_times": {"this_property": ["VASP, r²SCAN single point, 2 runs (8 atoms): 50 s (75 k-points, light settings) and 1.8 min (200 k-points) on 4 vCPUs (AMD EPYC).", "VASP, r²SCAN single point with band energies (8 atoms, 75 k-points, bands at 71 k-points): 3.5 min on 4 vCPUs (AMD EPYC).", "VASP, r²SCAN+SOC single point with band energies, 3 runs (8 atoms, 75 k-points): from 7.0 min (bands at 48 k-points) to 17 min (bands at 250 k-points) on 16 vCPUs, summing to 34 min.", "BoltzTraP2, band interpolation and Boltzmann transport (8 atoms, 12 bands, 393 irreducible k-points): 12 s on 4 vCPUs (Intel Xeon).", "BoltzTraP2, band interpolation and search for valleys (8 atoms, 12 bands, 393 irreducible k-points): 4 s on 4 vCPUs (AMD EPYC).", "Together these used 9.6 vCPU-hours."]}}